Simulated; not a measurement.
{"formula": "Ti6ZnSb2", "space_group": "P-62m", "property": "plasma frequency and Fermi velocity", "method": {"name": "r²SCAN", "program": "The DFT code and BoltzTraP2 26.3.1", "known_error": "In our tests on 28 metals, its plasma frequencies missed the measured ones by 13% in the median and were mostly too high, most of all in the magnets Fe and FeSn, at 1.7 and 2.6 times the measured."}, "notes": ["BoltzTraP2 interpolated the bands from 120 irreducible k-points. The sums over the Fermi surface are at 300 K, without spin–orbit coupling. The plasma frequency is Drude's, unscreened. All electrons are taken to have one mean free path λ, which isn't calculated. Correlations that make electrons heavier are left out."], "structure": {"cell": {"a": 7.164, "c": 3.636}, "sites": [["Ti", "3f", 0.3969, 0, 0], ["Ti", "3g", 0.7592, 0, 0.5], ["Zn", "1a", 0, 0, 0], ["Sb", "2d", "1/3", "2/3", 0.5]], "relaxed_in": "r²SCAN", "starting_structure": "a calculated one from the Open Quantum Materials Database"}, "values": {"plasma_frequency_eV": 2.29, "rms_fermi_velocity_1e5_m_per_s": 2.37, "resistivity_times_mean_free_path_1e-16_ohm_m2": 23.0, "lowest_plasma_frequency_eV": 1.34, "highest_plasma_frequency_eV": 3.49, "resistivity_times_mean_free_path_along_best_axis_1e-16_ohm_m2": 9.92, "resistivity_times_mean_free_path_along_worst_axis_1e-16_ohm_m2": 67.3}, "ground_state": {"method": "r²SCAN", "program": "dft", "energy_above_hull_meV_per_atom": 34, "magnetic_order": "none"}, "notes_on_the_results": {"notes": ["The plasma frequency is 1.34 eV in the ab plane and 3.49 along c, with a root mean square of 2.29. On their own k-mesh, these sums have 0.64 states per eV and atom at the Fermi level.", "The resistivity times λ is 67.3 × 10⁻¹⁶ Ω m² in the ab plane and 9.92 along c, with a harmonic mean of 23.0."]}, "run_times": {"this_property": ["r²SCAN single point with band energies, 2 runs (9 atoms, 396 k-points): 23 s (bands at 56 k-points) and 32 s (bands at 120 k-points) on 4 vCPUs (AMD EPYC).", "r²SCAN single point with band energies (9 atoms, 396 k-points, bands at 320 k-points): 18 s on 16 vCPUs (AMD EPYC).", "BoltzTraP2, band interpolation and Boltzmann transport, 2 runs (9 atoms): 3 s (8 bands, 56 irreducible k-points) and 4 s (10 bands, 120 irreducible k-points) on 4 vCPUs (AMD EPYC).", "Together these used 8.9 vCPU-minutes."]}}